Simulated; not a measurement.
{"formula": "Gd2HfO5", "space_group": "C2/c", "property": "effective masses", "method": {"name": "r²SCAN without spin–orbit coupling or phonons, as the bare bands' conductivity masses, averaged over each edge's carriers at 300 K", "program": "The DFT code and BoltzTraP2 26.3.1", "known_error": "We have no test on magnets, whose masses depend strongly on the functional."}, "notes": ["A carrier's mass is the harmonic mean over directions.", "The distance to the next band is the least at one k-point, among the states within 0.1 eV of the edge.", "Spin–orbit coupling on its heavy atoms can change the masses markedly.", "The moments are held in their order, which a real crystal may have lost at 300 K. Another order, even of nearly the same energy, can halve or double a heavy mass.", "Coordinates of k are in the reciprocal axes of the conventional cell.", "The remaining notes are on the crystal's structure and ground state.", "The gap in r²SCAN is typically 20 to 30% too narrow, by our tests.", "r²SCAN can choose the wrong magnetic order, or give one to a crystal that really has none."], "caution": "Some of these results are doubtful; see the notes after them.", "values": {"electron_mass_mₑ": 2.0, "electron_masses_by_direction_mₑ": {"along b": 1.7, "normal to the ab plane": 2.2, "along a": 2.4}, "electron_density_of_states_mass_mₑ": 1.9, "effective_density_of_conduction_states_at_300_K_per_cm3": 6.6e+19, "conduction_bottom_at": "Γ", "distance_to_the_next_conduction_band_of_its_spin_eV": 0.12, "hole_mass_mₑ": 2.6, "hole_masses_by_direction_mₑ": {"at 10° from [101]": 2.2, "along b": 2.7, "at 17° from [10−1]": 3.1}, "hole_density_of_states_mass_mₑ": 4.5, "effective_density_of_valence_states_at_300_K_per_cm3": 2.4e+20, "valence_top_at": "near k = (1.03, 0.22, −0.31)", "distance_to_the_next_valence_band_of_its_spin_eV": 0.05}, "structure": {"cell": {"a": 12.011, "b": 5.507, "c": 7.67, "beta": 113.87}, "sites": [["Gd", "8f", 0.1426, 0.4878, 0.2624], ["Hf", "4a", 0, 0, 0], ["O", "4e", 0, 0.1704, 0.25], ["O", "8f", 0.0761, 0.3221, 0.9624], ["O", "8f", 0.1711, 0.1599, 0.6421]], "relaxed_in": "r²SCAN", "starting_structure": "a calculated one from the Alexandria database"}, "ground_state": {"method": "r²SCAN", "program": "dft", "energy_above_hull_meV_per_atom": 60, "magnetic_order": "antiferromagnetic"}, "notes_on_the_results": {"notes": ["The conduction bottom may be gadolinium's empty 4f level, as it chiefly was in 13 of the 29 crystals with Gd and a gap over 4 eV whose edges we analysed. The electrons' masses then depend strongly on where that level falls, and in one repeat a second code's was nearly three times as heavy.", "The remaining notes are on the crystal's structure and ground state.", "Another structure of this formula, one from the Materials Project in space group Pnma, lies 11 meV per atom below the crystal."]}, "run_times": {"this_property": ["r²SCAN single point with band energies, 6 runs (16 atoms, 200 k-points, spin-polarised): from 38 s (bands at 122 k-points) to 97 s (bands at 320 k-points) on 16 vCPUs (AMD EPYC), summing to 5.8 min.", "BoltzTraP2, band interpolation and Boltzmann transport (16 atoms, 30 bands, 647 irreducible k-points): 21 s on 4 vCPUs (AMD EPYC).", "Together these used 94 vCPU-minutes."]}}